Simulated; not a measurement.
{"property": "the formation energy and dipole of a step, from a vicinal face", "crystal": "fcc Rh", "terrace": "(110)", "step": "the step along [001]", "vicinal_face": "(320)", "PBEsol_sizes_ang": {"terraces' width": 6.67, "step's period": 3.77, "step's height": 1.33}, "series": ["The step along [001] on Rh(110), by the terraces' width", "The step along [001] between (110) terraces, on the (320) faces of fcc crystals, by the crystal"], "method": "Plane-wave PAW DFT in VASP 6.6.1, in r²SCAN+rVV10, PBEsol, RPBE and LDA, with the dataset Rh (made for PBE), a cutoff of 400 eV and 0.3 eV of first-order Methfessel–Paxton smearing, from which the energies are extrapolated to none. In rVV10, b is 11.95. PBEsol relaxed the atoms, keeping their symmetry, until no force passed 0.007 eV/Å, with rough real-space projectors and 32 k-points in the whole zone. Each method's energy is a single point on that structure, stretched to the method's own bulk lattice, on 160 k-points in PBEsol and as dense a mesh in the others. Each slab's energy includes a small correction for the truncation of its Ewald sum. The runs have no spin. There is no spin–orbit, zero-point or thermal term. No reconstruction was tried, though some real faces and edges have one.", "definitions": "A vicinal face is a regular staircase of terraces and steps, each one layer high. The step's energy is the face's energy less that of its terraces, for each period or length of step, so it includes the steps' interaction at this spacing. The terraces' part is read from a straight line through the energies of relaxed flat slabs of 6 to 19 layers, whose single points have 1080 k-points, at as many Rh atoms for the area projected on the terrace. That fit, and the mean that gives the terrace's work function, weight the thicker slabs more. The dipole is the fall in the work function from the flat terrace's, times the face's area for each period of step and the vacuum's permittivity, and is positive with its positive end outward. Each slab was cut from the bulk crystal with a centre of inversion, so that its two faces are alike, and no atom is held. Lengths are in Å, and atoms are listed from the outermost in. Neighbours are those within 3.20 Å as cut. An atom's move and the mean change in its distances to them are from the slab as cut. Its d centre is the mean energy of its filled d states, relative to the Fermi level.", "known_errors": "This method missed our check against 13 measured step energies, some of which are free energies at high temperature. r²SCAN+rVV10's median error was 17% (PBEsol 11%, LDA 14%, RPBE 41%), within our mark of 20%, but only 61% of clearly different pairs came in the right order, where we asked for 80%. Its eight values on Cu, Ag, Pt and Pb were all within 20%, and two on TiN(100) within 31%. On Nb(110) it was five times the measured value, whose surface probably held oxygen. Its dipoles were 28% under the measured one on Cu(111), and 76% under on Pt(111). In PBEsol tests, steps' energies on Cu(111), Cu(100), Ru(0001), Mo(110) and Ir(111) stayed within ±1.5% in slabs 16 to 24 Å thick. Al's were up to 17% higher at 18 Å than at 24 Å with a denser k-mesh and wider smearing, and their dipoles were up to 3.5 times as large, or of the other sign. From 24 to 36 Å, four of Al's then stayed within ±3%, though their dipoles still moved by 10 to 28%. One on Ir(110) varied by ±9% from 18 to 30 Å, one on Pb(100) by ±10% from 18 to 24 Å, and one on Pb(111) by ±13% from 18 to 36 Å. On wide terraces of Cu and Ag, a k-mesh 1.7 times as dense each way moved them by 1 to 3%. Relaxing in each method moved those on Cu, Ru, Mo and TiN(100) by at most 0.5%. None of 13 steps found a lower structure when shaken in a cell twice as long.", "step_energy_meV_per_period": {"r²SCAN+rVV10": 292, "PBEsol": 290, "RPBE": 235, "LDA": 303}, "step_energy_meV_per_ang": {"r²SCAN+rVV10": 76.9, "PBEsol": 76.8, "RPBE": 61.1, "LDA": 80.8}, "changes_in_PBEsol's_energy_per_period_in_numerical_checks": {"a slab about 13 Å thick in place of 18": "+23 meV (8%)", "a k-mesh about 1.25 times as coarse each way": "+0 meV (0%)", "the two flat slabs of the nearest thicknesses in place of the line through all": "+1 meV (0%)"}, "trial_with_spin": "In r²SCAN+rVV10, on the relaxation's k-mesh and begun with 1 μB on each transition-metal atom, the thinner slab kept up to 0.75 μB on an atom, and changed in energy by -19 meV for each period of step, with its terrace and all that lies beneath.", "vicinal_face's_surface_energy_J_per_m2": {"r²SCAN+rVV10": 3.128, "PBEsol": 3.001, "RPBE": 2.242, "LDA": 3.218}, "vicinal_face's_work_function_eV": {"r²SCAN+rVV10": 4.61, "PBEsol": 4.66, "RPBE": 4.39, "LDA": 4.93}, "step_dipole_debye_per_period": {"PBEsol": 0.019, "RPBE": 0.012, "LDA": 0.021}, "change_in_PBEsol's_dipole_on_the_thinner_slab": "-0.030 debye", "in_PBEsol": {"missing_neighbours_per_period_beyond_the_terraces'": 1.0, "estimate_from_the_terrace's_energy_and_square_roots_of_neighbour_counts_meV_per_period": 332, "fall_in_the_step's_energy_by_relaxation_meV_per_period": 12, "slab": {"face": "(320)", "atoms": {"Rh": 34}, "thickness_in_the_terrace's_layers": 13.6, "cell_ang": [[3.774, 0.0, 0.0], [1.887, 6.804, 0.0], [0.0, 0.0, 29.3]], "upper_face's_atoms_that_lack_neighbours": ["Rh at 3.77 2.35 23.14; 6 neighbours; moved by +0.00 -0.01 -0.14; bonds -2.5%; d centre -2.17 eV", "Rh at 1.89 6.55 22.65; 7 neighbours; moved by +0.00 +0.01 -0.12; bonds -2.2%; d centre -2.41 eV", "Rh at 1.89 3.93 22.20; 9 neighbours; moved by +0.00 +0.00 -0.04; bonds -0.9%; d centre -2.62 eV", "Rh at 1.89 1.29 21.74; 11 neighbours; moved by +0.00 -0.02 +0.02; bonds -0.7%; d centre -3.00 eV", "Rh at 3.77 5.48 21.23; 11 neighbours; moved by +0.00 -0.02 +0.04; bonds -0.4%; d centre -2.97 eV"]}}, "terrace's_surface_energy_J_per_m2": {"r²SCAN+rVV10": 3.007, "PBEsol": 2.876, "RPBE": 2.143, "LDA": 3.087}, "terrace's_work_function_eV": {"r²SCAN+rVV10": 4.63, "PBEsol": 4.69, "RPBE": 4.4, "LDA": 4.96}, "bulk_lattices_ang": {"r²SCAN+rVV10": {"a": 3.795}, "PBEsol": {"a": 3.774}, "RPBE": {"a": 3.848}, "LDA": {"a": 3.754}}, "doubts": ["Some of these results are doubtful; see the notes after them."], "notes_on_the_results": {"doubts": ["In r²SCAN+rVV10, spin lowers the thinner slab by 19 meV for each period of step, so that method's values, which are without spin, aren't of its lowest state. The other methods weren't tried with spin.", "The thinner slab moves PBEsol's dipole of 0.019 debye by 0.030, so the dipoles are only rough."]}, "run_times": ["r²SCAN+rVV10 fit of a bulk lattice, in VASP (1 atoms): 94 s on 16 vCPUs (AMD EPYC).", "PBEsol fit of a bulk lattice, in VASP (1 atoms): 28 s on 16 vCPUs (Intel Xeon).", "RPBE fit of a bulk lattice, in VASP (1 atoms): 28 s on 16 vCPUs (AMD EPYC).", "LDA fit of a bulk lattice, in VASP (1 atoms): 46 s on 16 vCPUs (AMD EPYC).", "PBEsol relaxation of a slab, in VASP (34 atoms): 269 s on 32 vCPUs (AMD EPYC).", "r²SCAN+rVV10 single point of a slab, in VASP (34 atoms): 1,935 s on 32 vCPUs (AMD EPYC).", "PBEsol relaxation of a slab, in VASP, 15 runs (6 to 24 atoms): 149 to 2,265 s each on 16 vCPUs (AMD EPYC, Intel Xeon).", "r²SCAN+rVV10 single point of a slab, in VASP, 16 runs (6 to 24 atoms): 204 to 4,604 s each on 16 vCPUs (AMD EPYC, Intel Xeon).", "PBEsol single point of a slab, in VASP, 2 runs (34 atoms): 650 to 788 s each on 32 vCPUs (AMD EPYC).", "PBEsol single point of a slab, in VASP, 15 runs (6 to 24 atoms): 206 to 2,287 s each on 16 vCPUs (AMD EPYC, Intel Xeon).", "RPBE single point of a slab, in VASP (34 atoms): 863 s on 32 vCPUs (AMD EPYC).", "RPBE single point of a slab, in VASP, 14 runs (6 to 19 atoms): 170 to 1,682 s each on 16 vCPUs (AMD EPYC).", "LDA single point of a slab, in VASP (34 atoms): 648 s on 32 vCPUs (AMD EPYC).", "LDA single point of a slab, in VASP, 14 runs (6 to 19 atoms): 179 to 2,414 s each on 16 vCPUs (AMD EPYC, Intel Xeon)."]}